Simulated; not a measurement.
{"material": "amorphous Ge₄₄Zr₃₁Nb₁₈Si₇ oxide", "family": "optical oxide films and glasses", "design": {"base": "Ge", "second": "Nb", "second_percent": 18, "third": "Si", "third_percent": 7, "fourth": "Zr", "fourth_percent": 31}, "nominal_atomic_percent": {"Ge": 14.24, "Nb": 5.83, "O": 67.64, "Si": 2.27, "Zr": 10.03}, "method": "One cell of this glass, which learned potentials quenched from the melt and DFT then relaxed. One cell's values scatter about the glass's. Springs kept the hot anions from pairing. So fast a quench leaves more disorder than a real glass has, and the composition may really crystallise or unmix. VASP then calculated the cells in r²SCAN+rVV10 at one k-point, without spin. A learned potential proposes how the ions follow a strain or a field, and directions in which it slides are pinned. That can leave one cell's modulus a fifth too high. The moduli are Voigt's averages, an upper bound. Neighbours are counted within 1.32 times the cation's usual distance to its three nearest anions, and their means are over the cations. The mean bond length averages each kind of bond's median. The formation energy is from the elements' crystals and molecules, with no correction. The electrons' responses are plain r²SCAN's. The spectrum is of independent electrons on a finer mesh, with the empty bands raised by HSE06's shift. Tauc's line is fitted where α is 30,000 to 200,000 per cm, and no gap is given where it ends well below the cells' lowest transitions. The index is at 633 nm, from ε∞ in a finite field, with that spectrum's dispersion.", "check_against_measurements": {"summary": "Against measurements on dense films and bulk glasses of oxides and oxynitrides, this method's mean error, and its root-mean-square error in a change, were: density 1% low and 5% (45 cases); Young's modulus 18% low and 21% (29 cases); index 1% high and 3% (34 cases); dielectric constant κ 3% low and 37% (76 cases); Tauc gap 13% low and 23% (31 cases, and 1 with no value). Over amorphous materials of all sorts, they were 1% high and 2% for 50 bond lengths, and 1% high and 13% for 53 coordination numbers. No formation energy or thermal conductivity was compared.", "properties": {"density": {"bar": "met", "least_change_taken_as_resolved": "12%"}, "Young's modulus": {"bar": "missed, with an error in a change of 21% (23% among films), against a bar of 11% and 64% for predicting no change", "least_change_taken_as_resolved": "26%"}, "refractive index": {"bar": "missed, with an error in a change of 4.1% among films, against a bar of 3.5% and 19% for predicting no change", "least_change_taken_as_resolved": "7%"}, "dielectric constant κ": {"bar": "missed, with an error in a change of 37% (45% among films), against a bar of 15% and 90% for predicting no change", "least_change_taken_as_resolved": "57%"}, "Tauc gap": {"bar": "missed, with an error in a change of 23%, against a bar of 9% and 39% for predicting no change", "least_change_taken_as_resolved": "26%"}, "mean bond length": {"bar": "missed, with an error in a change of 2.7% among films, against a bar of 2% and 22% for predicting no change", "least_change_taken_as_resolved": "4%"}, "mean coordination number": {"bar": "missed, with an error in a change of 13% (15% among films), against a bar of 10% and 69% for predicting no change", "least_change_taken_as_resolved": "17%"}}}, "known_limit": "In the comparison with measurements, five of nine films with much La or Zr had a calculated κ of 1.6 to 1.8 times the measured one, though two of LaLuO₃ had a third too little. So a rise in κ that comes from adding either may not be real.", "atoms_in_the_cell": {"Ge": 14, "Nb": 6, "O": 67, "Si": 2, "Zr": 10}, "density_g_per_cm3": 4.21, "youngs_modulus_gpa": 69.228, "mean_coordination": 4.906, "mean_bond_length_angstrom": 1.931, "formation_energy_ev_per_atom": -2.601, "static_dielectric_constant": 11.214, "refractive_index": 1.884, "tauc_gap_ev": 4.505, "bulk_modulus_gpa": 54.768, "shear_modulus_gpa": 26.847, "electronic_dielectric_constant": 3.438, "hse06_gap_between_levels_at_gamma_ev": 4.431, "failures": [], "structure_from_the_learned_potential": {"cubic_cell_side_angstrom": 11.28, "positions_angstrom": {"Ge": [[5.539, 0.729, 10.695], [8.361, 2.007, 0.414], [7.669, 1.65, 3.304], [7.855, 0.823, 6.691], [10.836, 6.98, 7.007], [10.091, 3.579, 3.626], [11.133, 5.936, 1.981], [5.095, 6.762, 6.653], [1.622, 10.706, 0.025], [3.863, 1.947, 8.432], [3.788, 4.925, 4.557], [5.058, 2.031, 5.625], [0.852, 5.471, 4.873], [1.93, 2.818, 10.752]], "Nb": [[8.187, 5.351, 8.362], [6.516, 5.165, 0.354], [1.205, 1.001, 3.048], [2.909, 8.153, 3.296], [10.83, 9.301, 2.034], [11.052, 8.899, 9.563]], "O": [[0.289, 1.667, 8.387], [10.914, 8.597, 7.657], [5.15, 5.419, 5.549], [4.448, 3.15, 4.399], [4.114, 9.473, 3.652], [9.089, 9.002, 5.901], [8.246, 3.739, 7.643], [0.93, 0.026, 4.497], [6.714, 8.578, 0.635], [6.269, 2.421, 2.643], [9.714, 4.809, 9.377], [10.673, 4.49, 5.01], [1.129, 8.696, 3.044], [7.167, 0.086, 3.844], [10.124, 7.384, 2.202], [2.239, 4.541, 5.35], [2.954, 1.438, 2.893], [4.055, 8.141, 9.631], [3.845, 4.863, 2.784], [1.618, 1.192, 11.23], [4.671, 0.399, 5.217], [1.502, 7.606, 9.191], [5.647, 10.275, 10.476], [6.922, 8.634, 3.607], [4.6, 1.386, 0.654], [4.283, 2.792, 6.994], [9.091, 6.692, 7.212], [9.079, 9.432, 1.077], [5.613, 8.392, 6.118], [1.169, 10.547, 9.495], [0.305, 7.059, 5.429], [10.347, 7.286, 10.114], [9.702, 10.104, 9.831], [0.595, 10.807, 6.974], [1.135, 5.837, 3.168], [0.534, 9.206, 0.175], [0.568, 3.697, 10.119], [3.325, 7.538, 1.578], [8.539, 1.226, 8.238], [8.834, 1.415, 1.971], [3.255, 6.852, 4.532], [8.605, 2.891, 4.159], [10.106, 10.028, 3.507], [7.332, 0.684, 11.047], [3.172, 10.053, 0.43], [3.195, 3.044, 9.571], [5.054, 6.518, 0.229], [2.778, 5.735, 10.042], [3.604, 6.664, 7.581], [7.539, 3.518, 0.316], [6.805, 2.028, 5.92], [0.658, 11.014, 1.688], [6.97, 10.542, 6.58], [5.387, 1.372, 9.086], [6.652, 6.528, 7.474], [7.396, 6.065, 1.724], [2.499, 3.579, 0.946], [0.381, 5.654, 7.753], [4.953, 4.118, 0.64], [2.776, 0.651, 8.057], [9.337, 0.625, 5.745], [0.111, 2.504, 3.164], [7.586, 8.827, 8.979], [0.903, 5.98, 0.6], [7.06, 5.563, 9.89], [9.723, 2.025, 10.663], [9.985, 4.629, 2.203]], "Si": [[3.025, 7.051, 9.059], [1.19, 0.338, 8.19]], "Zr": [[0.439, 5.709, 9.802], [7.906, 7.98, 2.144], [5.857, 10.115, 4.72], [10.507, 10.37, 5.595], [4.627, 8.673, 0.109], [9.904, 2.641, 8.841], [7.583, 8.49, 7.06], [3.305, 5.518, 0.808], [7.807, 9.84, 10.64], [4.377, 2.76, 2.182]]}}, "structure_relaxed_by_dft": {"cubic_cell_side_angstrom": 11.255, "positions_angstrom": {"Ge": [[5.549, 0.717, 10.669], [8.371, 2.002, 0.446], [7.643, 1.664, 3.334], [7.844, 0.817, 6.676], [10.792, 6.975, 6.966], [10.063, 3.573, 3.635], [11.119, 5.912, 1.974], [5.06, 6.764, 6.615], [1.624, 10.682, 0.035], [3.863, 1.948, 8.415], [3.804, 4.916, 4.528], [5.031, 2.026, 5.613], [0.877, 5.467, 4.87], [1.909, 2.815, 10.733]], "Nb": [[8.123, 5.343, 8.327], [6.51, 5.143, 0.364], [1.217, 0.994, 3.055], [2.885, 8.121, 3.291], [10.81, 9.275, 2.017], [11.02, 8.885, 9.547]], "O": [[0.314, 1.674, 8.392], [10.834, 8.581, 7.655], [5.175, 5.415, 5.515], [4.45, 3.142, 4.371], [4.09, 9.451, 3.608], [9.086, 8.973, 5.839], [8.123, 3.702, 7.682], [0.989, 11.236, 4.49], [6.695, 8.541, 0.665], [6.276, 2.431, 2.592], [9.708, 4.804, 9.291], [10.649, 4.514, 5.004], [1.103, 8.661, 3.06], [7.109, 0.091, 3.822], [10.094, 7.349, 2.223], [2.257, 4.511, 5.33], [2.964, 1.428, 2.881], [4.041, 8.132, 9.601], [3.872, 4.867, 2.75], [1.601, 1.195, 11.221], [4.618, 0.39, 5.242], [1.48, 7.621, 9.167], [5.662, 10.234, 10.45], [6.882, 8.597, 3.643], [4.581, 1.366, 0.638], [4.281, 2.815, 6.985], [9.053, 6.65, 7.151], [9.057, 9.359, 1.073], [5.578, 8.399, 6.119], [1.172, 10.521, 9.481], [0.318, 7.066, 5.402], [10.298, 7.279, 10.115], [9.704, 10.126, 9.853], [0.577, 10.776, 6.971], [1.16, 5.824, 3.154], [0.548, 9.165, 0.196], [0.545, 3.701, 10.108], [3.292, 7.516, 1.571], [8.54, 1.204, 8.226], [8.848, 1.442, 2.017], [3.259, 6.831, 4.542], [8.559, 2.931, 4.186], [10.084, 10.076, 3.456], [7.338, 0.675, 11.057], [3.181, 10.038, 0.437], [3.181, 3.04, 9.553], [5.044, 6.506, 0.231], [2.76, 5.731, 9.994], [3.562, 6.665, 7.534], [7.551, 3.516, 0.297], [6.788, 2.012, 5.881], [0.666, 10.991, 1.688], [6.961, 10.508, 6.573], [5.396, 1.364, 9.055], [6.614, 6.529, 7.46], [7.353, 6.02, 1.77], [2.481, 3.575, 0.955], [0.399, 5.664, 7.713], [4.935, 4.098, 0.59], [2.785, 0.639, 8.032], [9.317, 0.631, 5.706], [0.12, 2.488, 3.235], [7.624, 8.776, 8.958], [0.903, 5.979, 0.583], [7.094, 5.619, 9.908], [9.734, 2.009, 10.661], [9.984, 4.585, 2.177]], "Si": [[3.002, 7.055, 9.022], [1.196, 0.336, 8.174]], "Zr": [[0.412, 5.703, 9.766], [7.877, 7.931, 2.179], [5.804, 10.093, 4.709], [10.497, 10.352, 5.541], [4.626, 8.64, 0.117], [9.887, 2.639, 8.838], [7.578, 8.475, 7.026], [3.291, 5.508, 0.782], [7.812, 9.796, 10.626], [4.371, 2.751, 2.159]]}}, "run_times": ["melt and quench on the learned potential PET-MAD-S 1.6 (with VASP's single points, to correct its pressure), 6 runs (99 to 102 atoms): 7,192 to 11,000 s each on 4 vCPUs (AMD EPYC).", "r²SCAN+rVV10 relaxation in VASP, 6 runs (99 to 102 atoms): 450 to 1,460 s each on 16 vCPUs (AMD EPYC, Intel Xeon).", "r²SCAN response to a field in VASP, 4 runs (99 to 102 atoms): 2,281 to 4,487 s each on 16 vCPUs (AMD EPYC).", "r²SCAN+rVV10 force constants in VASP, 4 runs (99 to 102 atoms): 916 to 1,372 s each on 16 vCPUs (AMD EPYC).", "r²SCAN+rVV10 elastic constants in VASP, 6 runs (99 to 102 atoms): 1,687 to 2,680 s each on 16 vCPUs (AMD EPYC, Intel Xeon).", "HSE06 levels in VASP, 4 runs (99 to 102 atoms): 272 to 465 s each on 16 vCPUs (AMD EPYC, Intel Xeon).", "r²SCAN optical spectrum in VASP, 4 runs (99 to 102 atoms): 626 to 1,073 s each on 16 vCPUs (AMD EPYC, Intel Xeon)."]}